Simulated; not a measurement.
{"material": "P6/mmm TaB₂(10-11) on R-3m HgIn(01-12)", "family": "joints between two conductors", "design": {"substrate": "HgIn", "film": "TaB2", "fit": 1}, "method": "One abrupt interface between two stoichiometric slabs in vacuum, at 0 K, with the film strained to the substrate. Indices are on the axes of each space group's standard setting. Each crystal was relaxed beforehand in r²SCAN+rVV10 in VASP. The learned potential PET-MAD ranked its faces and endings, and with D3 chose the arrangement, and but for magnetic metals and some other magnets set the film's thinning and inner displacements and each slab's far face, which DFT holds as they are. r²SCAN+rVV10 in our DFT code (PAW, 480 eV, dipole correction) relaxed up to 6 Å on each side of the interface, and the same atoms of each slab alone, for up to three pairs of endings. The values are those of the pair with the highest work of separation less the cost of its two cuts, which is the potential's less what the bare slabs gain in DFT.", "check_against_measurements": {"summary": "The works were compared with published values for 30 pairs. The 6 pairs of solid elements, whose values rest on estimated surface energies, were 0.27 J/m² off (root mean square), but the 24 of a metal on a carbide, nitride or boride, mostly measured as liquid drops and then raised by 28% (the median by which the solid metals' calculated surface energies exceed their liquids' measured surface tensions), were 1.3 J/m² too high on average, and their differences hardly beat predicting none (1.15 against 1.26 J/m²). The work functions of 41 faces, nearly all of elements, were 0.31 eV off, and 0.11 eV too low on average. Works between other compounds, and the distance, are unchecked. About a fifth of the library was added after this comparison: most of its magnets, ordered alloys and semimetals, every crystal of over 24 atoms, and those with Pr, Nd or a noble gas.", "properties": {"work of separation": {"bar": "missed, with an error in a change of 1.18 J/m², against a bar of 0.45 and 1.44 for predicting no change", "least_change_taken_as_resolved": "1.45 J/m²"}, "contact potential": {"bar": "missed, with an error in a change of 0.41 eV, against a bar of 0.30 and 0.82 for predicting no change", "least_change_taken_as_resolved": "0.45 eV"}}}, "warnings": ["Nothing tests how far the two crystals would react in time, or whether this interface could be grown. Other faces, endings or oxygen contents can give very different values."], "caution": "Some of these results are doubtful; see the notes after them.", "substrate": {"formula": "HgIn", "space_group": "R-3m", "lattice_lengths_A": [3.67, 3.67, 12.975], "face": "(01-12)", "cells_in_the_ending": 1, "outer_planes_before_relaxing": "HgIn, HgIn at 2.9 Å", "on_the_relaxed_bare_face": "each element's outermost atom lies at a depth of 0.0 Å for Hg and 0.3 Å for In", "bare_work_function_eV": 4.05}, "film": {"formula": "TaB2", "space_group": "P6/mmm", "lattice_lengths_A": [3.082, 3.082, 3.31], "face": "(10-11)", "cells_in_the_ending": 1, "outer_planes_before_relaxing": "B, Ta at 0.3 Å, B at 0.7 Å, B at 2.1 Å", "on_the_relaxed_bare_face": "each element's outermost atom lies at a depth of 0.0 Å for B and 0.4 Å for Ta", "note": "The lattice lengths are the unstrained crystal's, and the bare levels the strained film's.", "bare_work_function_eV": 4.49}, "fit": "8 cells of TaB₂(10-11) on 6 of HgIn(01-12), with [2-1-1-3] along [4-1-3-1], in 106.0 Å² and 204 atoms; the film is strained by +4.9% and −3.6% in the plane and −0.3% along its normal", "values": {"work_of_separation_J_per_m2": 1.45, "shortest_distance_across_A": 2.37, "contact_potential_eV": 0.45}, "standard_errors": {}, "definitions": {"work_of_separation_J_per_m2": "The energy to part the interface into two relaxed slabs, with the film still strained.", "shortest_distance_across_A": "The shortest distance between an atom of the substrate and one of the film.", "contact_potential_eV": "The film's work function less the substrate's, on the bare faces that join."}, "search": ["the learned potential PET-MAD, with D3's dispersion, relaxed 32 placings, and has a work of separation of 1.61 J/m² for this one", "HgIn ends, before relaxing and in one cell of its face, in HgIn, HgIn at 2.9 Å", "TaB₂ ends, before relaxing and in one cell of its face, in B, Ta at 0.3 Å, B at 0.7 Å, B at 2.1 Å"], "other_endings": [], "bonding": "shortest distance across 2.37 Å (B–Hg, the film's atom first); contacts within 1.17 times their covalent radii and 0.7 Å of both atoms' shortest: B–Hg 1.9 per nm² at 2.37–2.50 Å, B–In 4.7 per nm² at 2.43–2.62 Å, Ta–In 3.8 per nm² at 3.00–3.27 Å, Ta–Hg 6.6 per nm² at 3.03–3.27 Å", "structure": {"cell_A": [[7.34, 4.816, 0.0], [-7.34, 9.632, 0.0], [0.0, 0.0, 38.4]], "symbols": "Hg In Hg In Hg In Hg In Hg In Hg In Hg In Hg In Hg In Hg In Hg In Hg In Hg In Hg In Hg In Hg In Hg In Hg In Hg In Hg In Hg In Hg In Hg In Hg In Hg In Hg In Hg In Hg In Hg In Hg In B Ta B B Ta B B Ta B B Ta B B Ta B B Ta B B Ta B B Ta B B Ta B B Ta B B Ta B B Ta B B Ta B B Ta B B Ta B B Ta B B Ta B B Ta B B Ta B B Ta B B Ta B B Ta B B Ta B B Ta B B Ta B B Ta B B Ta B B Ta B B Ta B B Ta B B Ta B B Ta B B Ta B B Ta B B Ta B B Ta B B Ta B B Ta B B Ta B B Ta B B Ta B B Ta B B Ta B B Ta B B Ta B B Ta B B Ta B B Ta B", "substrate_atoms": 60, "positions_from_the_learned_potential_A": [[-3.66, 9.4, 6.82], [-1.82, 6.99, 7.14], [-1.85, 5.49, 9.78], [-3.68, 7.92, 9.86], [-3.67, 6.84, 12.62], [-1.84, 9.24, 12.62], [-1.99, 8.19, 15.45], [-3.96, 5.79, 15.55], [-4.12, 5.53, 18.38], [-2.0, 7.77, 18.36], [3.68, 4.58, 6.82], [-1.82, 11.81, 7.14], [-1.85, 10.3, 9.78], [3.66, 3.11, 9.86], [-3.67, 11.65, 12.62], [5.5, 4.43, 12.62], [4.94, 3.92, 15.53], [-3.61, 10.71, 15.54], [-2.93, 10.7, 18.4], [4.39, 4.03, 18.4], [0.01, 4.58, 6.82], [1.85, 2.18, 7.14], [-5.52, 10.3, 9.78], [-0.01, 3.11, 9.86], [-0.0, 2.02, 12.62], [1.84, 4.43, 12.62], [1.71, 3.32, 15.51], [-0.17, 1.04, 15.31], [7.02, 5.09, 18.08], [1.41, 2.62, 18.35], [0.01, 9.4, 6.82], [1.85, 6.99, 7.14], [1.82, 5.49, 9.78], [-0.01, 7.92, 9.86], [-0.0, 6.84, 12.62], [1.84, 9.24, 12.62], [1.09, 8.57, 15.36], [-0.4, 5.62, 15.59], [-0.31, 5.24, 18.45], [0.96, 8.49, 18.26], [0.01, 14.21, 6.82], [1.85, 11.81, 7.14], [1.82, 10.3, 9.78], [-0.01, 12.74, 9.86], [-0.0, 11.65, 12.62], [-5.5, 9.24, 12.62], [-5.5, 8.37, 15.45], [-0.45, 11.18, 15.51], [0.05, 11.36, 18.3], [-5.12, 8.58, 18.36], [3.68, 9.4, 6.82], [5.52, 6.99, 7.14], [5.49, 5.49, 9.78], [3.66, 7.92, 9.86], [3.67, 6.84, 12.62], [-1.84, 4.43, 12.62], [-2.29, 3.29, 15.43], [2.8, 6.1, 15.3], [2.63, 6.21, 18.17], [-1.99, 2.77, 18.3], [2.56, 2.35, 31.58], [-2.56, 10.81, 31.17], [-4.94, 10.32, 31.3], [-6.01, 10.08, 29.55], [2.64, 2.33, 29.19], [0.3, 1.84, 28.87], [-3.58, 10.63, 27.49], [-5.92, 10.12, 27.14], [2.75, 2.4, 26.79], [1.66, 2.15, 25.42], [-3.43, 10.69, 25.08], [-5.77, 10.18, 24.72], [4.12, 2.72, 23.36], [1.77, 2.22, 23.02], [-3.33, 10.74, 22.67], [-4.41, 10.49, 21.17], [-3.1, 12.4, 21.03], [1.91, 2.23, 20.64], [-3.87, 8.97, 31.58], [-1.64, 7.8, 31.17], [-4.03, 7.31, 31.3], [-5.1, 7.07, 29.55], [-3.78, 8.96, 29.19], [-6.13, 8.46, 28.87], [-2.66, 7.62, 27.49], [-5.0, 7.11, 27.14], [-3.68, 9.02, 26.79], [-4.76, 8.78, 25.42], [-2.52, 7.68, 25.08], [-4.85, 7.17, 24.73], [-2.31, 9.34, 23.36], [-4.65, 8.84, 23.02], [-2.41, 7.73, 22.66], [-3.48, 7.48, 21.18], [-2.19, 9.41, 21.03], [-4.51, 8.85, 20.66], [6.23, 4.76, 31.58], [-6.23, 8.4, 31.17], [-1.27, 12.73, 31.3], [-2.34, 12.49, 29.55], [6.31, 4.74, 29.19], [3.97, 4.25, 28.87], [0.09, 13.04, 27.49], [-2.25, 12.53, 27.14], [6.42, 4.81, 26.79], [5.33, 4.56, 25.42], [0.24, 13.09, 25.07], [-2.1, 12.59, 24.72], [0.45, 0.31, 23.35], [5.45, 4.62, 23.01], [0.34, 13.15, 22.65], [-0.74, 12.9, 21.15], [0.56, 0.38, 21.01], [5.59, 4.63, 20.61], [-2.95, 5.96, 31.58], [-0.73, 4.79, 31.17], [-3.11, 4.3, 31.3], [3.16, 8.87, 29.55], [-2.86, 5.95, 29.19], [2.13, 10.27, 28.87], [-1.75, 4.61, 27.49], [3.26, 8.92, 27.14], [-2.76, 6.01, 26.79], [-3.85, 5.77, 25.42], [-1.6, 4.66, 25.07], [3.41, 8.97, 24.72], [-1.39, 6.34, 23.36], [-3.72, 5.83, 23.03], [-1.49, 4.72, 22.66], [-2.57, 4.48, 21.16], [-1.27, 6.41, 21.03], [-3.58, 5.85, 20.64], [-0.2, 11.38, 31.58], [2.03, 10.21, 31.17], [-0.36, 9.72, 31.3], [-1.43, 9.48, 29.55], [-0.11, 11.36, 29.19], [-2.46, 10.87, 28.87], [1.01, 10.03, 27.49], [-1.33, 9.52, 27.14], [-0.0, 11.43, 26.79], [-1.09, 11.18, 25.42], [1.16, 10.08, 25.07], [-1.18, 9.58, 24.73], [1.37, 11.75, 23.35], [-0.97, 11.24, 23.02], [1.27, 10.13, 22.66], [0.18, 9.89, 21.17], [1.48, 11.81, 21.02], [-0.83, 11.25, 20.63], [-2.03, 2.95, 31.58], [0.19, 1.78, 31.17], [5.15, 6.11, 31.3], [4.08, 5.86, 29.55], [-1.94, 2.94, 29.19], [3.05, 7.26, 28.87], [-0.83, 1.6, 27.49], [4.17, 5.91, 27.14], [-1.84, 3.0, 26.79], [4.41, 7.57, 25.42], [-0.68, 1.66, 25.07], [4.32, 5.97, 24.72], [-0.47, 3.32, 23.34], [4.54, 7.63, 23.01], [-0.58, 1.71, 22.65], [5.69, 6.27, 21.14], [-0.35, 3.4, 21.0], [4.66, 7.65, 20.62], [0.72, 8.37, 31.58], [2.94, 7.2, 31.17], [0.56, 6.71, 31.3], [-0.51, 6.47, 29.55], [0.81, 8.35, 29.19], [-1.54, 7.86, 28.87], [1.92, 7.02, 27.49], [-0.41, 6.51, 27.14], [0.91, 8.42, 26.79], [-0.18, 8.17, 25.42], [2.07, 7.07, 25.07], [-0.27, 6.57, 24.73], [2.29, 8.74, 23.35], [-0.05, 8.24, 23.02], [2.18, 7.13, 22.65], [1.1, 6.88, 21.16], [2.4, 8.8, 21.0], [0.09, 8.25, 20.62], [1.64, 5.36, 31.58], [3.86, 4.19, 31.17], [1.48, 3.7, 31.3], [0.41, 3.46, 29.55], [1.73, 5.34, 29.19], [-0.62, 4.85, 28.87], [2.84, 4.01, 27.49], [0.5, 3.5, 27.14], [1.83, 5.41, 26.79], [0.74, 5.16, 25.42], [2.99, 4.06, 25.07], [0.65, 3.56, 24.72], [3.21, 5.73, 23.35], [0.86, 5.23, 23.02], [3.09, 4.12, 22.66], [2.02, 3.88, 21.16], [3.32, 5.79, 21.01], [1.01, 5.25, 20.63]], "relaxed_positions_A": [[-3.66, 9.4, 6.82], [-1.82, 6.99, 7.14], [-1.85, 5.49, 9.78], [-3.68, 7.92, 9.86], [-3.67, 6.84, 12.62], [-1.84, 9.24, 12.62], [-2.04, 8.24, 15.42], [-4.01, 5.86, 15.53], [-4.12, 5.56, 18.38], [-1.96, 7.64, 18.32], [3.68, 4.58, 6.82], [-1.82, 11.81, 7.14], [-1.85, 10.3, 9.78], [3.66, 3.11, 9.86], [-3.67, 11.65, 12.62], [5.5, 4.43, 12.62], [5.17, 3.56, 15.53], [-3.86, 10.68, 15.51], [-2.81, 10.65, 18.33], [4.4, 4.03, 18.36], [0.01, 4.58, 6.82], [1.85, 2.18, 7.14], [-5.52, 10.3, 9.78], [-0.01, 3.11, 9.86], [0.0, 2.02, 12.62], [1.84, 4.43, 12.62], [1.52, 3.42, 15.46], [-0.31, 1.08, 15.37], [6.99, 5.15, 18.17], [1.57, 2.51, 18.29], [0.01, 9.4, 6.82], [1.85, 6.99, 7.14], [1.82, 5.49, 9.78], [-0.01, 7.92, 9.86], [0.0, 6.84, 12.62], [1.84, 9.24, 12.62], [1.4, 8.28, 15.35], [-0.36, 5.76, 15.61], [-0.18, 5.1, 18.47], [0.94, 8.52, 18.23], [0.01, 14.21, 6.82], [1.85, 11.81, 7.14], [1.82, 10.3, 9.78], [-0.01, 12.74, 9.86], [0.0, 11.65, 12.62], [-5.5, 9.24, 12.62], [-5.72, 8.32, 15.42], [-0.32, 10.79, 15.48], [0.08, 11.42, 18.27], [-5.06, 8.63, 18.3], [3.68, 9.4, 6.82], [5.52, 6.99, 7.14], [5.49, 5.49, 9.78], [3.66, 7.92, 9.86], [3.67, 6.84, 12.62], [-1.84, 4.43, 12.62], [-2.24, 3.42, 15.37], [3.26, 5.87, 15.35], [2.58, 6.18, 18.15], [-2.17, 2.92, 18.24], [2.55, 2.38, 31.65], [-2.57, 10.84, 31.23], [-4.95, 10.35, 31.36], [-6.02, 10.11, 29.61], [2.63, 2.37, 29.25], [0.29, 1.87, 28.93], [-3.59, 10.66, 27.55], [-5.93, 10.15, 27.2], [2.74, 2.43, 26.86], [1.65, 2.19, 25.48], [-3.45, 10.7, 25.14], [-5.78, 10.2, 24.78], [4.11, 2.72, 23.4], [1.77, 2.21, 23.07], [-3.33, 10.73, 22.7], [-4.42, 10.48, 21.17], [-3.12, 12.39, 21.08], [1.91, 2.22, 20.68], [-3.88, 9.0, 31.65], [-1.65, 7.83, 31.23], [-4.03, 7.34, 31.36], [-5.1, 7.1, 29.61], [-3.79, 8.99, 29.25], [-6.14, 8.49, 28.93], [-2.67, 7.65, 27.55], [-5.01, 7.14, 27.2], [-3.68, 9.05, 26.86], [-4.77, 8.81, 25.48], [-2.53, 7.69, 25.14], [-4.87, 7.19, 24.78], [-2.32, 9.34, 23.4], [-4.66, 8.83, 23.07], [-2.42, 7.73, 22.7], [-3.5, 7.47, 21.19], [-2.2, 9.39, 21.07], [-4.52, 8.84, 20.68], [6.22, 4.79, 31.65], [-6.24, 8.44, 31.23], [-1.28, 12.76, 31.36], [-2.35, 12.52, 29.61], [6.3, 4.77, 29.25], [3.96, 4.28, 28.93], [0.08, 13.07, 27.55], [-2.26, 12.56, 27.2], [6.41, 4.84, 26.86], [5.32, 4.59, 25.48], [0.22, 13.12, 25.14], [-2.12, 12.61, 24.78], [0.44, 0.31, 23.4], [5.44, 4.61, 23.07], [0.34, 13.15, 22.69], [-0.75, 12.88, 21.16], [0.55, 0.36, 21.07], [5.6, 4.62, 20.63], [-2.96, 5.99, 31.65], [-0.74, 4.82, 31.23], [-3.12, 4.33, 31.36], [3.15, 8.91, 29.61], [-2.87, 5.98, 29.25], [2.12, 10.3, 28.93], [-1.76, 4.64, 27.55], [3.25, 8.95, 27.2], [-2.77, 6.04, 26.86], [-3.85, 5.8, 25.48], [-1.61, 4.68, 25.14], [3.39, 8.99, 24.78], [-1.4, 6.33, 23.4], [-3.73, 5.82, 23.08], [-1.5, 4.72, 22.7], [-2.58, 4.46, 21.18], [-1.29, 6.39, 21.08], [-3.58, 5.83, 20.67], [-0.21, 11.41, 31.65], [2.02, 10.24, 31.23], [-0.36, 9.75, 31.36], [-1.43, 9.51, 29.61], [-0.12, 11.4, 29.25], [-2.47, 10.9, 28.93], [1.0, 10.06, 27.55], [-1.34, 9.55, 27.2], [-0.01, 11.46, 26.86], [-1.1, 11.22, 25.48], [1.14, 10.1, 25.14], [-1.2, 9.6, 24.78], [1.35, 11.75, 23.4], [-0.98, 11.23, 23.08], [1.26, 10.14, 22.7], [0.16, 9.88, 21.17], [1.45, 11.8, 21.07], [-0.83, 11.24, 20.65], [-2.04, 2.98, 31.65], [0.18, 1.81, 31.23], [5.14, 6.14, 31.36], [4.07, 5.9, 29.61], [-1.95, 2.97, 29.25], [3.04, 7.29, 28.93], [-0.84, 1.63, 27.55], [4.16, 5.94, 27.2], [-1.85, 3.03, 26.86], [4.4, 7.6, 25.48], [-0.69, 1.67, 25.14], [4.31, 5.99, 24.78], [-0.48, 3.32, 23.4], [4.53, 7.62, 23.07], [-0.58, 1.7, 22.69], [5.67, 6.26, 21.16], [-0.37, 3.38, 21.07], [4.67, 7.64, 20.65], [0.71, 8.4, 31.65], [2.94, 7.23, 31.23], [0.55, 6.74, 31.36], [-0.52, 6.5, 29.61], [0.8, 8.39, 29.25], [-1.55, 7.89, 28.93], [1.91, 7.05, 27.55], [-0.42, 6.54, 27.2], [0.9, 8.45, 26.86], [-0.18, 8.21, 25.48], [2.06, 7.09, 25.14], [-0.28, 6.59, 24.78], [2.27, 8.74, 23.39], [-0.06, 8.23, 23.07], [2.17, 7.13, 22.7], [1.08, 6.87, 21.18], [2.39, 8.79, 21.07], [0.09, 8.24, 20.64], [1.63, 5.39, 31.65], [3.85, 4.22, 31.23], [1.47, 3.73, 31.36], [0.4, 3.49, 29.61], [1.72, 5.38, 29.25], [-0.63, 4.88, 28.93], [2.83, 4.04, 27.55], [0.49, 3.53, 27.2], [1.82, 5.44, 26.86], [0.73, 5.2, 25.48], [2.97, 4.08, 25.14], [0.64, 3.58, 24.78], [3.19, 5.73, 23.4], [0.86, 5.22, 23.08], [3.09, 4.12, 22.7], [2.0, 3.86, 21.18], [3.3, 5.78, 21.07], [1.01, 5.23, 20.67]], "largest_force_eV_per_A": 0.039}, "notes_on_the_results": {"warnings": ["The joined cell has rearranged, moving an atom of In in HgIn by 2.0 Å, and another search could end elsewhere."]}, "run_times": ["structure search with the learned potential PET-MAD and D3 (204 atoms): 308 s on 16 vCPUs (AMD EPYC).", "r²SCAN+rVV10 relaxation of a slab in our DFT code, 3 runs (60 to 204 atoms): 175 to 501 s each on 16 vCPUs (Intel Xeon).", "r²SCAN+rVV10 single point of a slab in our DFT code (204 atoms): 322 s on 60 vCPUs (AMD EPYC).", "r²SCAN+rVV10 single point of a slab in our DFT code, 2 runs (60 to 144 atoms): 121 to 270 s each on 16 vCPUs (Intel Xeon)."]}